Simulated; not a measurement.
{"formula": "CdS", "space_group": "F-43m", "property": "the elastic constants, and the bulk, shear and Young's moduli, in HSE06", "method": {"name": "small strains in HSE06, starting from the crystal as relaxed in HSE06", "program": "dft", "run_in": "HSE06", "as_run": ["The DFT code strained the relaxed crystal in HSE06. Its stresses are corrected for a coarse k-mesh by runs of r²SCAN."], "in_general": "The crystal is relaxed in HSE06, with D3 dispersion if its ground state is in HSE06+D3 or has layers, chains or molecules, and strained slightly along each independent direction, in its magnetic order. Each cell's atoms are relaxed on a coarse k-mesh, and r²SCAN's change of stress on a fine one corrects for that, except in magnetic, correlated or nearly gapless insulators. The moduli are Hill's means at 0 K. The DFT code relaxes the crystal and each strained cell's atoms, and gives the stresses. Our own scripts combine them and fit the constants."}, "notes": ["The DFT code strained the relaxed crystal in HSE06. Its stresses are corrected for a coarse k-mesh by runs of r²SCAN."], "values": {"bulk_modulus_in_HSE06_in_GPa": 59, "shear_modulus_in_HSE06_in_GPa": 19, "Young's_modulus_in_HSE06_in_GPa": 51}, "structure": {"cell": {"a": 5.887}, "sites": [["Cd", "4a", 0, 0, 0], ["S", "4c", 0.25, 0.25, 0.25]], "relaxed_in": "HSE06", "starting_structure": "a measured one from the Crystallography Open Database"}, "notes_on_the_results": {"notes": ["Elastic constants in GPa (atoms relaxed under strains of about 1%): C₁₁ = 73.3, C₁₂ = 52.2, C₄₄ = 27.4.", "A polycrystal, by Hill's mean: bulk modulus 59.2 GPa, shear modulus 18.7 GPa, Young's modulus 50.7 GPa, Poisson's ratio 0.36.", "Held at the hybrid's lattice and not its own, and with its atoms relaxed, r²SCAN gives a bulk modulus of 59.2 GPa and a shear modulus of 17.2 GPa."]}, "run_times": {"this_calculation": ["r²SCAN relaxation in a fixed cell for the elastic constants, 3 runs (2 atoms, 7×7×7 k-mesh): from 3 s (1 step) to 12 s (3 steps) on 4 vCPUs (Intel Xeon), summing to 26 s.", "HSE06 relaxation in a fixed cell for the elastic constants, 2 runs (2 atoms, 5×5×5 k-mesh, 2 steps): 9 to 11 s each on 16 vCPUs (AMD EPYC).", "r²SCAN single point for the elastic constants, 4 runs (2 atoms): from 2 s to 4 s (both of those: 5×5×5 k-mesh) on 4 vCPUs (Intel Xeon), summing to 12 s.", "Together these used 7.9 vCPU-minutes."]}}